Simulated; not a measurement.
{"formula": "SrAgCrF6", "space_group": "P2_1/c", "property": "effective masses", "method": {"name": "r²SCAN+U without spin–orbit coupling or phonons, as the bare bands' conductivity masses, averaged over each edge's carriers at 300 K", "program": "The DFT code and BoltzTraP2 26.3.1"}, "notes": ["A carrier's mass is the harmonic mean over directions.", "The distance to the next band is the least at one k-point, among the states within 0.1 eV of the edge.", "A density-of-states mass is that of one band with both spins which would hold as many carriers.", "The moments are held in their order, which a real crystal may have lost at 300 K. Another order, even of nearly the same energy, can halve or double a heavy mass.", "These masses can depend strongly on the U, and with the same U two codes differed by a quarter in one of our tests. Real carriers in such a crystal may hop as small polarons, which are left out.", "Coordinates of k are in the reciprocal axes of the conventional cell.", "The remaining notes are on the crystal's structure and ground state.", "In our tests on five chlorides and bromides, the gap in r²SCAN with a U was up to 1.5 eV too narrow. We have tested no fluoride, whose gap may be several eV too narrow.", "r²SCAN+U can choose the wrong magnetic order, or give one to a crystal that really has none."], "caution": "Some of these results are doubtful; see the notes after them.", "values": {"electron_mass_mₑ": 1.0, "electron_masses_by_direction_mₑ": {"at 16° from [101]": 0.95, "along b": 1.0, "at 14° from [10−1]": 1.1}, "electron_density_of_states_mass_mₑ": 0.58, "effective_density_of_conduction_states_at_300_K_per_cm3": 1.1e+19, "conduction_bottom_at": "Γ", "distance_to_the_next_conduction_band_of_its_spin_eV": 0.2, "distance_to_the_conduction_bottom_of_the_other_spin_eV": 0.13, "hole_mass_mₑ": 12, "hole_masses_by_direction_mₑ": {"at 2° from a": 6.4, "along b": 17, "at 2° from the normal to the ab plane": 40}, "hole_density_of_states_mass_mₑ": 6.7, "effective_density_of_valence_states_at_300_K_per_cm3": 4.3e+20, "valence_top_at": "zone-boundary point k = (0.5, 0, 0)", "distance_to_the_next_valence_band_of_its_spin_eV": 0.0, "distance_to_the_valence_top_of_the_other_spin_eV": 0.21}, "structure": {"cell": {"a": 5.581, "b": 9.489, "c": 9.552, "beta": 93.13}, "sites": [["Ag", "4e", 0.2242, 0.0467, 0.3847], ["Sr", "4e", 0.2556, 0.6733, 0.51], ["Cr", "4e", 0.2738, 0.0807, 0.7407], ["F", "4e", 0.0369, 0.185, 0.6337], ["F", "4e", 0.03, 0.0134, 0.8585], ["F", "4e", 0.2211, 0.583, 0.1217], ["F", "4e", 0.3382, 0.2255, 0.8739], ["F", "4e", 0.4769, 0.6513, 0.8685], ["F", "4e", 0.4941, 0.0248, 0.1464]], "relaxed_in": "r²SCAN+U (U = 1 eV on Cr)", "starting_structure": "a guess, made by putting other elements into another crystal's structure, and relaxing or resizing it with learned potentials"}, "ground_state": {"method": "r²SCAN+U", "program": "dft", "energy_above_hull_meV_per_atom": 0, "magnetic_order": "ferromagnetic", "kind_of_order_is_decided_in_this_method": false}, "notes_on_the_results": {"notes": ["The remaining notes are on the crystal's structure and ground state.", "The magnetic order is undecided, since the lowest states are too close to rank with confidence.", "The gap depends on the order: in r²SCAN+U and on the same k-points, another state, with opposed spins and no net moment, has a gap that is 0.13 eV wider."], "on_the_method": {"known_error": "We have no test on magnets or on bands as narrow as its holes', whose masses depend strongly on the functional and the U, and whose real carriers often hop as small polarons."}}, "run_times": {"this_property": ["r²SCAN+U single point with band energies, 8 runs (36 atoms, 84 k-points, spin-polarised): from 50 s (bands at 1 k-point) to 3.3 min (bands at 196 k-points) on 16 vCPUs (Intel Xeon), summing to 19 min.", "BoltzTraP2, band interpolation and Boltzmann transport (36 atoms, 32 bands, 291 irreducible k-points): 8 s on 4 vCPUs (AMD EPYC).", "Together these used 5.1 vCPU-hours."]}}